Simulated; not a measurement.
{"property": "migration barrier of a dopant or an impurity", "host": "TiO2", "host_structure": "rutile", "guest": "Ga", "defect": "interstitial Ga", "charge": 3, "unpaired_electrons": 0, "choice_of_charge": "A rough first look in r²SCAN tried the charges +3 and +1, and set aside +1, for which it had no lowest form that held its carriers. This one was taken as the only one left. It needn't be the stable one at a given Fermi level.", "definition": "The highest point of the lowest path that was found on which the guest can travel without end in at least one direction, counted from the defect's lowest form (a form is a relaxed local minimum), at a fixed charge and spin. As for diffusion in equilibrium, the path needn't pass through that form, though a guest that starts there has to get out of it first. The guest may take a host atom's site while that atom stays beside it (within 3.3 Å for the lowest form, unless the path has a lower one, and about 4.5 Å on the way, or 0.3 Å more in the larger cell). It leaves out the energy to form the defect, and any trapping at others.", "method": "Plane-wave PAW DFT in our DFT code, on the host's r²SCAN lattice, with the supercell fixed and all atoms free. Forms were relaxed from many starts and joined by climbing-image elastic bands, in r²SCAN at 420 eV, in 72 sites with one mean-value k-point. The search then went on from its low forms and hops in 270 sites with one mean-value k-point. In all it took 73 relaxations and 46 bands in r²SCAN. r²SCAN's barrier is from single points on the deciding structures, at 520 eV with 2×2×2 k-points. HSE06's adds to each of those the change from r²SCAN to HSE06 in the 72-site cell, where both relaxed the forms and the bands. HSE06 had no search of its own. The barrier has no spin polarisation. Single points at 420 eV, with the searches' k-points, then tested the lowest form and the highest saddle against r²SCAN's triplet and, if that lay under 2.5 eV above, against a start with opposite spins. Warnings about magnetism can come from those. A charged cell has a uniform background, and no correction, which would nearly cancel in a barrier. There is no zero-point, thermal, spin–orbit or added dispersion term.", "known_errors": "Against measured barriers of interstitials, r²SCAN missed 13 in covalent semiconductors, mostly silicon, by 0.11 eV on average (at worst 0.75 too low); 5 of H, Li and He in TiO₂, SnO₂ and In₂O₃ by 0.42 eV on average (at worst 1.15 too low); and 10 loosely measured ones, most in nitrides, by 0.43 eV on average (at worst 1.15 too low). HSE06 did about as well. None was of a halogen or in HfO₂, ZrO₂ or Al₂O₃, and a measured barrier can include trapping or be along a harder direction. The search can miss a lower form or path. A second one, with other random starts and twice the effort, moved 3 of 97 barriers by over 0.1 eV. VASP, on the same structures, came within 0.02 eV of 18 r²SCAN barriers of closed-shell defects in hosts with a gap, on average, and 0.11 at worst.", "migration_barrier_eV": {"r2SCAN": 0.17, "HSE06": 0.18}, "r2SCAN_barrier_is_for_travel": "along [0 0 1]", "directions": {"about": "These are r²SCAN's as relaxed, and those by extent count from form A. Directions and planes are in the conventional cell, and stand for their equivalents, which together may span more dimensions than one path does. All but the lowest had a lighter search, and so are upper bounds.", "r2SCAN_barriers_by_extent_of_travel_eV": {"along [0 0 1]": 0.17, "in all three dimensions": 1.23}}, "path": {"about": "Structures and energies here are r²SCAN's as relaxed, before the final single points, and energies count from form A. A letter stands for all of a form's copies by symmetry, and a hop may be taken either way. Up to five of the lowest forms are listed, with those on the path. Other atoms than those named may lie well off their sites.", "forms": {"A": {"r2SCAN_energy_eV": 0.0, "is": "Ga between the sites. Nearest to the guest are 6 O at 1.83 to 2.04 Å."}, "B": {"r2SCAN_energy_eV": 0.47, "is": "Ga 0.4 Å from a site of Ti, with a displaced Ti atom 2.6 Å from it. Nearest to the guest are 3 O at 1.83 to 1.85 Å and 2 O at 2.18 Å."}, "C": {"r2SCAN_energy_eV": 0.54, "is": "Ga on a site of Ti, with a displaced Ti atom 3.0 Å from it. Nearest to the guest are 6 O at 1.91 to 2.15 Å."}, "D": {"r2SCAN_energy_eV": 0.81, "is": "Ga between the sites, with a displaced Ti atom 3.0 Å from it. Nearest to the guest are 4 O at 1.80 to 1.87 Å."}}, "hops": [{"hop": 1, "between": ["A", "A"], "largest_moves": "Ga by 1.5 Å", "r2SCAN_energies_along_it_eV": [0.0, 0.11, 0.17, 0.11, 0.01], "is_the_highest": true}], "a_sequence_of_hops_that_repeats": [1], "at_the_highest_saddle": "Nearest to the guest are 4 O at 1.83 Å."}, "r2SCAN_as_relaxed_by_sites_in_the_supercell_eV": {"72": 0.31, "270": 0.17, "72, for the larger cell's form and saddle": 0.31}, "structures": {"about": "The cells are the host's r²SCAN ones. The atoms are those within 4.5 Å of the guest, in Å from it, as r²SCAN relaxed them. The saddle needn't lie beside the lowest form.", "space_group": "P4_2/mnm (136)", "conventional_cell_ang": [[4.597, 0.0, 0.0], [0.0, 4.597, 0.0], [0.0, 0.0, 2.953]], "supercell_ang": [[13.791, 0.0, 0.0], [0.0, 13.791, 0.0], [0.0, 0.0, 14.767]], "lowest_form": ["Ga 0.00 0.00 0.00", "O -0.99 -1.54 0.00", "O 0.99 1.54 0.00", "O -1.31 0.78 1.35", "O 1.31 -0.78 1.35", "O 1.31 -0.78 -1.36", "O -1.31 0.78 -1.36", "Ti 2.68 0.05 0.00", "Ti -2.68 -0.05 0.00", "Ti -0.03 -2.53 1.51", "Ti 0.03 2.53 1.51", "Ti 0.03 2.53 -1.52", "Ti -0.03 -2.53 -1.52", "O -0.92 3.22 0.00", "O 0.92 -3.22 0.00", "O -0.89 -1.43 2.93", "O 0.89 1.43 2.93", "O 0.89 1.43 -2.93", "O -0.89 -1.43 -2.93", "Ti -2.17 0.00 2.93", "Ti 2.17 0.00 2.93", "Ti -2.17 0.00 -2.93", "Ti 2.17 0.00 -2.93", "O 3.25 0.89 1.53", "O -3.25 -0.89 1.53", "O -3.25 -0.89 -1.54", "O 3.25 0.89 -1.54", "O -3.75 1.42 0.00", "O 3.75 -1.42 0.00", "O 1.40 3.76 1.48", "O -1.40 -3.76 1.48", "O 1.40 3.76 -1.49", "O -1.40 -3.76 -1.49", "O -0.93 3.20 2.96", "O 0.93 -3.20 2.96", "O -0.93 3.19 -2.97", "O 0.93 -3.20 -2.97"], "highest_saddle": ["Ga 0.00 0.00 0.00", "O -1.42 0.91 0.70", "O 1.42 -0.91 0.70", "O -0.91 -1.42 -0.71", "O 0.91 1.42 -0.71", "O -0.87 -1.41 2.14", "O 0.87 1.41 2.14", "O 1.42 -0.87 -2.15", "O -1.42 0.87 -2.15", "Ti 0.02 -2.64 0.78", "Ti -0.02 2.64 0.78", "Ti -2.64 -0.02 -0.79", "Ti 2.64 0.02 -0.79", "Ti -2.38 0.00 2.25", "Ti 2.38 0.00 2.24", "Ti -0.01 -2.37 -2.26", "Ti 0.00 2.37 -2.26", "O 3.23 0.90 0.75", "O -3.23 -0.90 0.75", "O -0.90 3.23 -0.77", "O 0.90 -3.23 -0.77", "O 1.39 -0.88 3.67", "O -1.39 0.88 3.67", "O -0.88 -1.39 -3.69", "O 0.88 1.39 -3.69", "O 0.91 -3.23 2.26", "O -0.91 3.23 2.26", "O 3.23 0.91 -2.28", "O -3.23 -0.91 -2.28", "O -1.41 -3.77 0.73", "O 1.41 3.77 0.73", "O 3.77 -1.41 -0.75", "O -3.77 1.41 -0.75", "Ti -0.05 -2.19 3.66", "Ti 0.05 2.19 3.66", "Ti 2.19 -0.05 -3.67", "Ti -2.19 0.05 -3.67"]}, "warnings_in_any_run_including_those_set_aside": {"cutoff_below_recommended": "The cutoff of 420 eV is below the recommended 500 eV.", "neb_end_point": "The last end point has a residual force of 0.0642 eV/Å, so the barrier from this end point is underestimated.", "lost_moment": "An atom or the cell lost its initial magnetic moment.", "no_starting_moments": "The calculation may have missed a lower-energy magnetic state."}, "run_times": ["a first look at one charge, with several r²SCAN relaxations side by side, in our DFT code (73 atoms): 111 s on 16 vCPUs (AMD EPYC).", "a stretch of the search, which is many r²SCAN relaxations and elastic bands, in our DFT code, 2 runs (73 to 271 atoms): 3,211 to 5,964 s each on 16 vCPUs (AMD EPYC).", "r²SCAN single point, in our DFT code, 2 runs (73 atoms): 15 to 16 s each on 16 vCPUs (AMD EPYC).", "r²SCAN single point, at the higher cutoff and on the finer mesh, in our DFT code, 2 runs (271 atoms): 334 to 358 s each on 16 vCPUs (AMD EPYC).", "relaxations in r²SCAN and then in HSE06, in our DFT code (73 atoms): 64 s on 16 vCPUs (AMD EPYC).", "elastic bands in r²SCAN and then in HSE06, with their ends' relaxations, in our DFT code (73 atoms): 311 s on 16 vCPUs (AMD EPYC).", "HSE06 single point, in our DFT code (73 atoms): 45 s on 16 vCPUs (AMD EPYC).", "r²SCAN single points that test a closed shell against spin-polarised states, in our DFT code, 3 runs (73 to 271 atoms): 36 to 746 s each on 16 vCPUs (AMD EPYC)."]}